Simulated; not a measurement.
{"formula": "CuInTe2", "space_group": "I-42d", "property": "relaxed structure and ground state", "method": {"name": "r²SCAN+D4", "program": "dft", "in_general": "The crystal is relaxed with density functional theory in a plane-wave PAW code, using r²SCAN+D4, with spin. That is r²SCAN, a meta-GGA functional, with the D4 correction for dispersion forces. DFT starts from a learned potential's guess (PET-MAD or PET-OMat) where that lies near the starting structure, and from the starting structure too where the guess goes far. A few collinear magnetic orders are tried wherever a moment survives, and the relaxation keeps the starting symmetry unless such an order lowers it. All this is at 0 K, for perfectly ordered crystals, without zero-point energy, spin–orbit coupling or a Hubbard U. D4 adds an attraction between pairs of atoms, whose strength goes by their elements, their numbers of neighbours and their estimated charges, and a term for triples. For many elements the pairs' strength can change abruptly with the number of neighbours, which put steps of up to 40 meV per atom in the energies of their measured crystals as we scaled the cells. Such steps turned up with Be, Na, Mg, K, Ca, Cr, Mn, Fe, Co, Ni, Rb, Sr, Tc, Ru, Pd, In, Sn, Cs, Ba, Eu, Re, Os, Tl and Pb, though seldom with some of them. Smaller ones, of up to about 7 meV per atom, also turned up with some of the other elements, most often Mo and W.", "caveats": ["Spin–orbit coupling, which is left out, may narrow or close this gap. In our tests on 257 tellurides, pooled over methods from PBE and r²SCAN to hybrids and G₀W₀, it took 0.2 eV off the gap in the median, and up to 0.6."]}, "notes": ["The dispersion term of r²SCAN+D4 can change abruptly with an atom's number of neighbours. As we scaled measured crystals' cells, this put steps of up to 8 meV per atom in the energies of some with In. We didn't check this crystal or its elements' references for such a step. One could make its cell and energy wrong."], "structure": {"cell": {"a": 6.207, "c": 12.432}, "sites": [["Cu", "4a", 0, 0, 0], ["In", "4b", 0, 0, 0.5], ["Te", "8d", 0.2161, 0.25, 0.125]], "relaxed_in": "r²SCAN+D4", "starting_structure": "a measured one from the Crystallography Open Database", "before_relaxation": {"space_group": "I-42d", "cell": {"a": 6.167, "c": 12.34}, "sites": [["Cu", "4a", 0, 0, 0], ["In", "4b", 0, 0, 0.5], ["Te", "8d", 0.225, 0.25, 0.125]]}}, "values": {"volume_Å3_per_atom": 29.93, "density_g_per_cm3": 6.01, "formation_energy_eV_per_atom": -0.343, "band_gap_eV": 0.47, "least_direct_gap_eV": 0.47, "magnetic_order": "none"}, "measured": ["Measured at an unlisted temperature: a = 6.167 Å and c = 12.340 Å (Hahn et al., Zeitschrift für anorganische und allgemeine Chemie 271, 153, 1953; COD 1542207). The relaxed volume is 2.1% larger. In the measured cell, the relaxed fractional coordinates put every atom within 0.06 Å of its measured place."], "notes_on_the_results": {"notes": ["Relaxed CuInTe₂: space group I-42d, 8 atoms in the primitive cell, 29.93 Å³ per atom, 6.01 g/cm³", "Neighbours: Cu has 4 Te at 2.57 Å [CuTe₄ tetrahedron]. In has 4 Te at 2.82 Å [InTe₄ tetrahedron]. Te has 2 Cu at 2.57 Å and 2 In at 2.82 Å.", "Formation energy: −0.343 eV per atom, from fcc Cu (space group Fm-3m), fcc In (space group Fm-3m, not its usual form) and trigonal Te (space group P3_121).", "Magnetism: no moments survive from a start with parallel spins.", "Band gap (r²SCAN+D4): 0.47 eV, direct, at Γ. Spin–orbit coupling, which is left out, may narrow or close this gap. In our tests on 257 tellurides, pooled over methods from PBE and r²SCAN to hybrids and G₀W₀, it took 0.2 eV off the gap in the median, and up to 0.6."]}, "run_times": {"this_calculation": ["r²SCAN+D4 single point, 3 runs (8 atoms): from 16 s (6×6×6 k-mesh) to 28 s (36 k-points, spin-polarised) on 4 vCPUs (Intel Xeon), summing to 60 s.", "r²SCAN+D4 relaxation (8 atoms, 75 k-points, 4 steps): 34 s on 4 vCPUs (Intel Xeon).", "r²SCAN+D4 single point with band energies, 2 runs (8 atoms, 5×5×5 k-mesh): 12 s (bands at 3 k-points) and 32 s (bands at 61 k-points) on 4 vCPUs (Intel Xeon).", "Together these used 9.2 vCPU-minutes."]}}